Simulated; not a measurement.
{"formula": "Pd3Ag", "space_group": "Pmm2", "property": "magnetic ground state among collinear orders", "method": {"name": "r²SCAN", "program": "dft", "known_error": "On metals with no moment on V to Ni or in an f shell in our tests, it told rightly whether a magnet has a net moment or is an antiferromagnet in 4 of 7, gave moments to 7 of 18 that have no magnetic order, and made weak magnets' moments several times too large. Its competing phases and elements may have used any of our builds. Put on one zero, their energies agreed within 0.13 meV per atom in nine of ten, but about one magnetic run in fifty ended in another state."}, "notes": ["The moments are spins alone, and a site's is that within a sphere whose radius is about 0.4 of its atom's shortest bond.", "A label such as Pd1 counts that element's sites, in the structure's order."], "caution": "Some of these results are doubtful; see the notes after them.", "structure": {"cell": {"a": 2.755, "b": 4.634, "c": 4.857}, "sites": [["Pd", "1a", 0, 0, 0], ["Pd", "1b", 0, 0.5, 0.3246], ["Pd", "1c", 0.5, 0, 0.4934], ["Ag", "1d", 0.5, 0.5, 0.8233]], "relaxed_in": "r²SCAN", "starting_structure": "a calculated one from the Alexandria database"}, "values": {"magnetic_order": "ferromagnetic", "kind_of_order_is_decided_in_this_method": false, "net_moment_μB_per_formula_unit": 0.24, "magnetisation_T": 0.044, "site_moments_μB": {"Pd1": 0.07, "Pd2": 0.08, "Pd3": 0.1}, "spin_polarisation_at_fermi_level_percent": -17, "list_of_orders": [{"order": "parallel spins (0.2 μB on Pd)", "energy_meV_per_magnetic_atom": 0}, {"order": "no moments", "energy_meV_per_magnetic_atom": 1.1}]}, "ground_state": {"method": "r²SCAN", "program": "dft", "energy_above_hull_meV_per_atom": 32}, "notes_on_the_results": {"notes": ["By their coarse meshes of k-points, the list's energies can be several meV off.", "The polarisation is averaged over about 0.1 eV, and is negative since it favours the minority spin.", "Another structure of this formula, one built by analogy with a form of Pd₃Au, in space group Pm-3m, lies 22 meV per atom below the crystal.", "The magnetic order is undecided, since the lowest states are too close to rank with confidence. The values are for one of them. DFT often gives a metal weak moments that the real one lacks, so this one's may not be real.", "This is the lowest state found from 19 collinear starts. The list's distances and energies, per Pd, are from rougher runs with fewer k-points, on the structure relaxed from parallel spins. With the two compared states relaxed and with the full k-points, the best other state lies 0.1 meV per Pd higher."]}}